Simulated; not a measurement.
{"material": "amorphous W₅₈B₃₇Co₅", "nominal_atomic_percent": {"B": 37.0, "Co": 5.0, "W": 58.0}, "how_its_cells_were_made": "The learned potential PET-OMat-S 1.0 cooled 6 melts of about 100 atoms (starting temperature 4500 K) at 120 K/ps, with its pressure corrected to DFT's, to 45% of their starting temperature, and then to 300 K in a few ps. VASP, in r²SCAN at one k-point, with collinear spin from a ferromagnetic start, then relaxed each glass's atoms and volume at 0 K. So fast a quench leaves more disorder than a real glass has, and the composition may really crystallise or unmix.", "cell": "Number 3 of 6. One cell's values scatter about the glass's.", "atoms_in_the_cell": {"B": 37, "Co": 5, "W": 58}, "structure": {"method": "A learned potential's quench, relaxed in r²SCAN by VASP.", "cubic_cell_side_angstrom": 10.648, "positions_angstrom": {"B": [[0.36, 6.18, 7.38], [0.31, 4.18, 4.91], [2.11, 6.98, 9.44], [6.37, 0.64, 1.23], [5.78, 5.48, 3.51], [2.79, 6.91, 3.19], [0.91, 9.93, 8.54], [7.33, 6.11, 7.44], [0.39, 1.37, 1.2], [3.88, 3.35, 7.59], [8.8, 2.14, 9.63], [2.67, 8.74, 2.55], [2.47, 2.36, 3.58], [0.77, 4.52, 6.72], [8.94, 5.79, 10.34], [8.74, 0.71, 3.37], [8.12, 3.71, 2.24], [3.96, 1.6, 2.63], [7.67, 6.95, 5.96], [5.85, 0.35, 5.75], [9.71, 8.77, 10.59], [3.24, 7.31, 6.45], [5.42, 10.26, 9.25], [4.45, 4.56, 6.53], [10.05, 2.22, 8.47], [5.42, 9.66, 4.59], [0.47, 0.92, 8.1], [7.27, 1.36, 5.67], [8.83, 1.01, 6.15], [9.11, 8.74, 3.45], [5.73, 8.54, 8.93], [7.44, 4.7, 3.55], [5.62, 4.78, 10.59], [2.75, 9.55, 0.86], [8.23, 5.11, 8.48], [0.81, 8.71, 5.43], [1.54, 1.36, 4.77]], "Co": [[0.17, 2.51, 10.28], [1.0, 8.76, 10.11], [4.19, 6.06, 9.77], [5.87, 7.82, 5.4], [9.57, 7.81, 5.43]], "W": [[7.8, 9.84, 5.11], [7.65, 7.0, 3.8], [6.96, 5.6, 1.57], [3.82, 0.78, 4.84], [1.25, 6.35, 5.25], [1.8, 4.75, 3.07], [5.11, 6.76, 7.52], [3.93, 5.93, 4.88], [1.79, 2.82, 8.31], [5.73, 2.88, 1.47], [7.79, 3.93, 10.33], [5.07, 7.6, 3.05], [2.3, 2.71, 1.35], [3.03, 8.77, 4.79], [0.64, 7.97, 3.16], [10.64, 2.3, 6.3], [1.9, 0.29, 2.62], [10.01, 10.02, 1.75], [3.44, 9.0, 9.31], [6.35, 1.22, 3.55], [9.7, 5.33, 3.38], [1.5, 8.1, 7.47], [7.2, 9.59, 2.47], [6.46, 5.01, 5.58], [10.14, 4.18, 1.13], [8.36, 2.97, 4.62], [9.65, 7.41, 8.83], [7.45, 9.58, 10.37], [0.19, 6.64, 0.59], [10.45, 10.45, 4.52], [9.27, 5.23, 6.19], [8.07, 2.9, 7.5], [2.02, 0.15, 6.77], [8.6, 7.64, 1.42], [2.52, 3.42, 5.62], [6.47, 1.62, 9.81], [5.51, 2.56, 6.18], [2.73, 7.29, 0.95], [2.64, 5.46, 7.75], [4.21, 0.66, 0.29], [7.12, 0.31, 7.67], [10.37, 4.58, 8.75], [5.87, 4.35, 8.37], [4.23, 5.28, 1.71], [4.16, 1.15, 8.02], [1.83, 0.63, 10.06], [4.52, 10.06, 2.49], [4.51, 3.45, 3.79], [10.59, 2.41, 3.31], [8.49, 1.59, 1.23], [9.89, 9.89, 7.04], [4.73, 9.38, 6.95], [5.29, 8.17, 0.48], [1.94, 4.89, 10.47], [7.57, 8.41, 7.54], [9.68, 0.13, 9.64], [3.96, 3.34, 9.91], [6.93, 6.69, 9.66]]}}, "density": {"method": "The volume that VASP's r²SCAN gave after the learned potential's quench.", "known_error": "Against 31 measured amorphous metals it was 3% high on average, and its root-mean-square error in a change was 9%.", "g_per_cm3": 15.6}}